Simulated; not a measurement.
{"series": "Capture at the (0/-1) level of defects on a site of Al in rhombohedral LaAlO₃", "what_changes": "the atom that is put in", "about": "These values are gathered from the members' own records, and the series may have further members that aren't given here. A pair of members is compared in the methods that have both. The methods disagree on it if two put it in opposite orders, each by more than any stated margin, and it's otherwise too close to tell if one is within that margin. Signs are counted likewise. A percentage is null where the mean size is within the margin. Agreement between methods doesn't show that they're right.", "quantities": [{"quantity": "the level above the valence band, in eV", "methods_and_checks": ["DFT, in supercells of 120 to 224 sites, with the screened hybrid HSE06, r²SCAN with 1/ε∞ of exact exchange (DD-r²SCAN), the middle-range hybrid HISS and plain r²SCAN. Each has its own band edges and its own curves, along the line between the two charges' minima. A small v is a vacancy. HSE06's levels passed their lab check, missing 55 measured ones, mostly in Si, Ge and GaN, by 0.13 eV on average (10% of the gap), while HISS's and r²SCAN's failed it. HSE06's differences within a host missed by 0.14 eV, nearly their own mean size, its only three in oxides were about 0.4 eV too shallow, and no gate oxide or silicon nitride was checked."], "members": [{"member": "v_Al", "note": "-1 is never the stable charge. Its own record has further notes.", "HSE06": 1.16, "DD-r²SCAN": 1.6, "HISS": 1.64, "r²SCAN": 0.48}, {"member": "Mg_Al", "HSE06": 0.3, "DD-r²SCAN": 0.7, "HISS": 0.63}, {"member": "V_Al", "HSE06": 4.31, "DD-r²SCAN": 4.69, "HISS": 4.83, "r²SCAN": 3.5}, {"member": "Mn_Al", "HSE06": 3.53, "DD-r²SCAN": 3.89, "HISS": 3.94, "r²SCAN": 3.12}, {"member": "Fe_Al", "HSE06": 3.68, "DD-r²SCAN": 4.3, "HISS": 4.0, "r²SCAN": 3.16}, {"member": "Ni_Al", "HSE06": 1.53, "HISS": 1.81, "r²SCAN": 1.27}, {"member": "Cu_Al", "HSE06": 1.93, "DD-r²SCAN": 2.44, "HISS": 2.17, "r²SCAN": 1.75}, {"member": "Zn_Al", "HSE06": 0.46, "DD-r²SCAN": 0.86, "r²SCAN": 0.26}, {"member": "Sn_Al", "note": "0 is never the stable charge.", "HSE06": 4.68, "DD-r²SCAN": 5.33, "HISS": 5.43}]}, {"quantity": "the mean of the two charges' relaxation energies, in eV", "methods_and_checks": ["DFT, in supercells of 120 to 224 sites, with the screened hybrid HSE06, r²SCAN with 1/ε∞ of exact exchange (DD-r²SCAN), the middle-range hybrid HISS and plain r²SCAN. Each has its own band edges and its own curves, along the line between the two charges' minima. A small v is a vacancy. These missed their lab check: 20 in HSE06, mostly in GaN, were too large by 0.17 eV on average (53% of their mean), as an offset and not a factor, though changes within a host were good to 28%."], "members": [{"member": "v_Al", "note": "-1 is never the stable charge. Its own record has further notes. HSE06's and r²SCAN's rest on an extended curve.", "HSE06": 1.46, "DD-r²SCAN": 1.53, "HISS": 1.67, "r²SCAN": 1.13}, {"member": "Mg_Al", "note": "HSE06's, DD-r²SCAN's and HISS's rest on an extended curve.", "HSE06": 1.04, "HISS": 1.29}, {"member": "V_Al", "HSE06": 0.99, "DD-r²SCAN": 1.03, "HISS": 1.09, "r²SCAN": 0.85}, {"member": "Mn_Al", "HSE06": 1.46, "DD-r²SCAN": 1.5, "HISS": 1.58, "r²SCAN": 1.26}, {"member": "Fe_Al", "HSE06": 1.01, "DD-r²SCAN": 1.05, "HISS": 1.09, "r²SCAN": 0.89}, {"member": "Ni_Al", "HSE06": 1.24, "DD-r²SCAN": 1.26, "HISS": 1.39, "r²SCAN": 1.05}, {"member": "Cu_Al", "HSE06": 1.05, "DD-r²SCAN": 1.12, "HISS": 1.16, "r²SCAN": 0.94}, {"member": "Zn_Al", "note": "HSE06's and r²SCAN's rest on an extended curve.", "HSE06": 0.91, "DD-r²SCAN": 1.0, "HISS": 1.18, "r²SCAN": 0.55}, {"member": "Sn_Al", "note": "0 is never the stable charge. HSE06's, DD-r²SCAN's and HISS's rest on an extended curve.", "DD-r²SCAN": 1.46, "HISS": 1.54}]}, {"quantity": "the classical barrier to capturing an electron, in eV, where the level is in the gap and the curves give one under 2.5", "methods_and_checks": ["DFT, in supercells of 120 to 224 sites, with the screened hybrid HSE06, r²SCAN with 1/ε∞ of exact exchange (DD-r²SCAN), the middle-range hybrid HISS and plain r²SCAN. Each has its own band edges and its own curves, along the line between the two charges' minima. A small v is a vacancy. These missed their lab check: half of 16 in HSE06 were 0.12 to 2.3 eV where the measured activation energy is under 0.09, so a high one doesn't show that the real capture is slow."], "members": [{"member": "v_Al", "note": "-1 is never the stable charge. Its own record has further notes."}, {"member": "Mg_Al"}, {"member": "V_Al", "note": "r²SCAN's rests on an extended curve.", "HSE06": 0.01, "DD-r²SCAN": 0.08, "HISS": 0.01, "r²SCAN": 0.0}, {"member": "Mn_Al", "note": "HSE06's rests on an extended curve.", "HSE06": 0.03, "HISS": 0.05, "r²SCAN": 0.0}, {"member": "Fe_Al", "note": "HSE06's, DD-r²SCAN's, HISS's and r²SCAN's rest on an extended curve.", "r²SCAN": 0.04}, {"member": "Ni_Al"}, {"member": "Cu_Al", "note": "HSE06's, DD-r²SCAN's, HISS's and r²SCAN's rest on an extended curve."}, {"member": "Zn_Al"}, {"member": "Sn_Al", "note": "0 is never the stable charge. HSE06's and DD-r²SCAN's rest on an extended curve.", "HSE06": 0.08, "DD-r²SCAN": 0.05}]}, {"quantity": "the classical barrier to capturing a hole, in eV, where the level is in the gap and the curves give one under 2.5", "methods_and_checks": ["DFT, in supercells of 120 to 224 sites, with the screened hybrid HSE06, r²SCAN with 1/ε∞ of exact exchange (DD-r²SCAN), the middle-range hybrid HISS and plain r²SCAN. Each has its own band edges and its own curves, along the line between the two charges' minima. A small v is a vacancy. These missed their lab check: half of 16 in HSE06 were 0.12 to 2.3 eV where the measured activation energy is under 0.09, so a high one doesn't show that the real capture is slow."], "members": [{"member": "v_Al", "note": "-1 is never the stable charge. Its own record has further notes. HSE06's, DD-r²SCAN's and r²SCAN's rest on an extended curve.", "HSE06": 0.01, "DD-r²SCAN": 0.0, "HISS": 0.0, "r²SCAN": 0.07}, {"member": "Mg_Al", "note": "HSE06's, DD-r²SCAN's and HISS's rest on an extended curve.", "HSE06": 0.09, "DD-r²SCAN": 0.02, "HISS": 0.05}, {"member": "V_Al", "note": "HSE06's is over 2.5. r²SCAN's rests on an extended curve."}, {"member": "Mn_Al", "note": "HSE06's, DD-r²SCAN's, HISS's and r²SCAN's rest on an extended curve."}, {"member": "Fe_Al"}, {"member": "Ni_Al", "note": "HSE06's, DD-r²SCAN's, HISS's and r²SCAN's rest on an extended curve.", "HSE06": 0.04, "HISS": 0.06, "r²SCAN": 0.03}, {"member": "Cu_Al"}, {"member": "Zn_Al", "note": "HSE06's, DD-r²SCAN's, HISS's and r²SCAN's rest on an extended curve.", "HSE06": 0.02, "DD-r²SCAN": 0.0, "HISS": 0.02, "r²SCAN": 0.03}, {"member": "Sn_Al", "note": "0 is never the stable charge."}]}]}